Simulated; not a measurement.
{"material": "amorphous Y₀.₇Pr₀.₃O₁.₅ on monolayer MoS₂", "family": "amorphous insulators on monolayer channels", "design": {"channel": "MoS2", "host": "Y", "guest": "Pr", "share": 0.3, "nitrogen": 0}, "what": "one periodic stack of amorphous Y₀.₇Pr₀.₃O₁.₅ and monolayer MoS₂, with two interfaces", "formula": "Mo12Pr12Y28H8O64S24", "method": "A stack is periodic, with one perfect trigonal prismatic sheet of 12 formula units between the two faces of a film of the insulator. The film was melted and quenched alone by the learned potential PET-MAD, with every mass set to 25 u, and four hydrogens on each face, which extra anions balance (two H₂O in an oxide). Restraints kept it within 21 Å, the anions apart, and each hydrogen on an anion near its face. That potential, with D3's dispersion, laid the sheet on the film and set the stack's height. Then r²SCAN+rVV10 relaxed its atoms for up to about eight steps at Γ, and r²SCAN at one other k-point lined up the sheet and the film's middle by the potentials at their atoms. The insulator's edges are medians over 6 cells of the glass alone, which PET-MAD quenched and r²SCAN relaxed. They are from PBE0 with 1/ε∞ of exact exchange, in one snapshot of PET-MAD's zero-point and 300 K vibrations. The sheet is cut from the 2H crystal, as r²SCAN+rVV10 relaxes that. Its edges are the free sheet's in HSE06, each moved as spin–orbit coupling moves r²SCAN's. The code is our DFT code, but for the crystal, the spin–orbit shifts and the glass's ε∞, which are VASP's.", "check_against_measurements": {"summary": "This method failed its check, against 20 barriers for holes by photoemission on MoS₂ and WS₂ of one or more layers. A change of insulator was 1.31 eV off (root mean square), where 0.5 was allowed and predicting no change gives 1.28. The values were 1.0 eV off, and the worst, one each of TiO₂ and ZnO, 2.5 eV. Three changes of channel on silica were 0.95 eV off, against 0.57. Six conduction edges by internal photoemission were from 0.4 eV too low to 1.4 eV too high. These figures are from before hydrogen was tethered to the anions in the melt. The channel's gap, which the barrier for electrons subtracts, is unchecked, as are the density, the permittivity and the bonds.", "properties": {}}, "known_limit": "Where our DFT code holds a lanthanide's 4f shell in the core, it uses pslibrary's PAW files with an added f projector. That projector was set by agreement with VASP, so a repeat in VASP isn't wholly independent.", "caveats": ["The barriers rest on the dipoles of the film's faces, which the potential and the assumed amount of hydrogen set, and the standard errors leave that out. The potential feels no long-range field, and nothing keeps a film unpolarised. So a stack's barriers are for the film's middle, between faces whose own can differ by 2 eV. An insulator that is grown on a sheet may meet it quite differently, and its screening of the sheet's gap isn't included.", "A stack has a gap if r²SCAN gives it over 0.3 eV at its one k-point. The others are averaged in, and the mean is unsound if they are the majority.", "The learned potential treated Pr as La. DFT has Pr with its 4f shell in the core, so the edges leave out any 4f levels.", "By our own rule, a cell is partly crystallised if its cations' strongest Bragg peak is over half a perfect crystal's. Glassy ones have 0.15 to 0.4 of it, and some lie between.", "The hybrid's gaps of these glasses can miss those of real films by about 2 eV either way. Silica's is 9.9 eV against a measured 8.9 (Afanas'ev and Stesmans, 2000).", "The quick quench leaves defects in some films, such as molecules of water, or silicon with under four anions."], "caution": "Some of these results are doubtful; see the notes after them.", "this_stack": {"electron_barrier_ev": 3.698, "hole_barrier_ev": -0.34, "r2scan_gap_at_one_k_point_ev": 0.932}, "mean_of_all_stacks": {"electron_barrier_ev": 3.419, "hole_barrier_ev": -0.062, "percent_with_a_gap": 100.0}, "partly_crystallised": false, "strongest_bragg_peak_of_the_cations": 0.474, "closest_pair_across_without_hydrogen": {"atoms": "S–O", "angstrom": 2.91}, "hydrogens_on_no_anion": 0, "oxygens_with_two_or_more_hydrogens": 0, "quench_ps": 15.0, "structure_from_learned_potential": {"lattice_angstrom": [[11.0, 0.0, 0.0], [-5.5, 9.526, 0.0], [0.0, 0.0, 25.247]], "sites_fractional": [["Mo", 0.1647, 0.6676, 0.0479], ["S", 0.8313, 0.3352, 0.9883], ["S", 0.832, 0.3358, 0.1115], ["Mo", 0.3284, 0.9997, 0.0483], ["S", 0.9957, 0.669, 0.9872], ["S", 0.0008, 0.6704, 0.1094], ["Mo", 0.1633, 0.1681, 0.0493], ["S", 0.8281, 0.834, 0.9902], ["S", 0.8316, 0.8364, 0.1129], ["Mo", 0.3302, 0.5015, 0.0501], ["S", 0.9963, 0.1676, 0.988], ["S", 0.9985, 0.1696, 0.1113], ["Mo", 0.4973, 0.8346, 0.05], ["S", 0.1647, 0.5001, 0.9876], ["S", 0.1633, 0.5025, 0.1108], ["Mo", 0.4951, 0.334, 0.0498], ["S", 0.1622, 0.0016, 0.9871], ["S", 0.1645, 0.0025, 0.1108], ["Mo", 0.6621, 0.6697, 0.0521], ["S", 0.3302, 0.3354, 0.9882], ["S", 0.3292, 0.334, 0.1115], ["Mo", 0.8307, 0.0026, 0.0507], ["S", 0.4977, 0.6683, 0.9889], ["S", 0.4946, 0.6686, 0.1127], ["Mo", 0.6647, 0.1683, 0.0498], ["S", 0.3322, 0.8345, 0.987], ["S", 0.3291, 0.8338, 0.1097], ["Mo", 0.8323, 0.5018, 0.0498], ["S", 0.4977, 0.1683, 0.9879], ["S", 0.4939, 0.1654, 0.11], ["Mo", 0.9981, 0.8364, 0.0497], ["S", 0.6641, 0.5061, 0.9909], ["S", 0.6644, 0.5004, 0.1115], ["Mo", 0.9978, 0.3351, 0.0495], ["S", 0.6645, 0.001, 0.9891], ["S", 0.6637, 0.0021, 0.1119], ["Y", 0.8542, 0.0809, 0.7025], ["Pr", 0.3745, 0.7946, 0.3375], ["Y", 0.9656, 0.8514, 0.7752], ["Pr", 0.0165, 0.1945, 0.8262], ["Y", 0.7542, 0.8108, 0.2432], ["O", 0.9336, 0.2036, 0.3831], ["O", 0.9312, 0.6052, 0.2219], ["Y", 0.2639, 0.242, 0.4989], ["O", 0.3231, 0.8508, 0.6391], ["Y", 0.4225, 0.1266, 0.2739], ["O", 0.1724, 0.33, 0.3018], ["O", 0.3025, 0.2301, 0.5846], ["O", 0.6032, 0.2807, 0.2221], ["Y", 0.0864, 0.1001, 0.622], ["O", 0.6406, 0.5139, 0.6269], ["O", 0.8991, 0.6442, 0.8142], ["Y", 0.7426, 0.4532, 0.5651], ["Y", 0.5718, 0.3431, 0.6901], ["Y", 0.7391, 0.1426, 0.3354], ["O", 0.8429, 0.3634, 0.3126], ["O", 0.3383, 0.8966, 0.4163], ["O", 0.2742, 0.5359, 0.6166], ["O", 0.6024, 0.5678, 0.3979], ["O", 0.8297, 0.9567, 0.7719], ["O", 0.8706, 0.3523, 0.5537], ["O", 0.4936, 0.9881, 0.5475], ["Y", 0.2113, 0.9981, 0.4036], ["O", 0.3571, 0.2143, 0.4261], ["Y", 0.7711, 0.6159, 0.8797], ["O", 0.1114, 0.1347, 0.7042], ["O", 0.7103, 0.0526, 0.8576], ["Pr", 0.9593, 0.4984, 0.768], ["Y", 0.3879, 0.07, 0.6051], ["Pr", 0.6151, 0.67, 0.4877], ["Y", 0.0556, 0.4845, 0.6022], ["O", 0.9797, 0.9418, 0.2415], ["O", 0.9003, 0.7719, 0.6926], ["Pr", 0.2402, 0.5443, 0.4641], ["O", 0.1652, 0.8678, 0.743], ["O", 0.4884, 0.7314, 0.7692], ["Y", 0.6585, 0.8413, 0.8253], ["O", 0.5202, 0.0252, 0.3072], ["O", 0.5989, 0.5616, 0.2333], ["O", 0.6109, 0.2524, 0.6088], ["O", 0.2273, 0.386, 0.795], ["O", 0.1068, 0.0064, 0.4819], ["O", 0.9557, 0.2694, 0.7525], ["O", 0.707, 0.4224, 0.4798], ["O", 0.6673, 0.3807, 0.8871], ["Pr", 0.431, 0.8906, 0.7242], ["O", 0.8572, 0.8496, 0.8681], ["O", 0.4829, 0.3146, 0.7792], ["O", 0.4433, 0.0365, 0.7907], ["O", 0.0422, 0.5094, 0.4204], ["O", 0.7737, 0.092, 0.4995], ["O", 0.3995, 0.1263, 0.686], ["O", 0.4156, 0.4379, 0.6951], ["O", 0.5341, 0.3367, 0.3202], ["O", 0.7991, 0.9838, 0.3015], ["O", 0.1755, 0.6471, 0.5363], ["O", 0.1116, 0.0533, 0.8169], ["O", 0.4517, 0.7472, 0.4895], ["O", 0.9206, 0.3623, 0.8492], ["O", 0.0966, 0.2821, 0.4822], ["Y", 0.429, 0.4753, 0.6045], ["O", 0.6486, 0.1776, 0.411], ["O", 0.2774, 0.9306, 0.2265], ["Y", 0.7405, 0.4708, 0.2723], ["Y", 0.2876, 0.1049, 0.7613], ["Y", 0.5507, 0.9687, 0.464], ["O", 0.7427, 0.3629, 0.7399], ["Y", 0.066, 0.8078, 0.2686], ["Pr", 0.1769, 0.3906, 0.7032], ["Y", 0.5757, 0.3439, 0.4084], ["O", 0.5588, 0.7273, 0.3078], ["O", 0.8163, 0.7132, 0.5374], ["Y", 0.7717, 0.7487, 0.6214], ["Pr", 0.6357, 0.2276, 0.8149], ["O", 0.3014, 0.5663, 0.3735], ["Y", 0.7419, 0.786, 0.3626], ["O", 0.0853, 0.5626, 0.689], ["O", 0.1498, 0.6783, 0.3098], ["O", 0.9532, 0.6195, 0.5991], ["O", 0.0009, 0.2637, 0.6353], ["O", 0.2138, 0.0275, 0.3168], ["Y", 0.0917, 0.7695, 0.6656], ["Y", 0.9318, 0.064, 0.4476], ["Pr", 0.7383, 0.1216, 0.5891], ["Y", 0.0699, 0.4525, 0.3394], ["Pr", 0.8607, 0.3236, 0.4611], ["Pr", 0.0501, 0.7795, 0.5265], ["Pr", 0.4211, 0.4842, 0.3197], ["O", 0.825, 0.6998, 0.2988], ["Y", 0.0349, 0.0945, 0.3091], ["O", 0.5662, 0.7088, 0.5869], ["O", 0.6448, 0.0291, 0.681], ["O", 0.9801, 0.9533, 0.3818], ["O", 0.1322, 0.9284, 0.5988], ["Y", 0.392, 0.7567, 0.5758], ["Y", 0.4491, 0.4997, 0.7826], ["O", 0.4099, 0.4676, 0.5119], ["O", 0.8555, 0.9786, 0.6221], ["O", 0.7017, 0.8838, 0.4297], ["O", 0.6044, 0.6237, 0.8447], ["H", 0.3016, 0.8987, 0.1948], ["H", 0.5577, 0.5136, 0.2006], ["H", 0.6329, 0.2597, 0.1893], ["H", 0.9754, 0.5651, 0.201], ["H", 0.7074, 0.0645, 0.8953], ["H", 0.9507, 0.9195, 0.8787], ["H", 0.5941, 0.3369, 0.9131], ["H", 0.9134, 0.3911, 0.8845]]}, "structure_after_r2scan": {"lattice_angstrom": [[11.0, 0.0, 0.0], [-5.5, 9.526, 0.0], [0.0, 0.0, 25.247]], "sites_fractional": [["Mo", 0.069, 0.64, 0.048], ["S", 0.7377, 0.3065, 0.9863], ["S", 0.737, 0.3075, 0.1089], ["Mo", 0.2358, 0.9739, 0.0477], ["S", 0.9028, 0.6416, 0.9862], ["S", 0.9019, 0.6407, 0.1093], ["Mo", 0.0695, 0.1398, 0.0485], ["S", 0.734, 0.807, 0.9872], ["S", 0.737, 0.808, 0.1115], ["Mo", 0.2363, 0.474, 0.0485], ["S", 0.9029, 0.14, 0.9866], ["S", 0.9036, 0.1407, 0.1107], ["Mo", 0.4024, 0.8065, 0.0484], ["S", 0.07, 0.4735, 0.9864], ["S", 0.0696, 0.4745, 0.1105], ["Mo", 0.4019, 0.3063, 0.0477], ["S", 0.0692, 0.9742, 0.9861], ["S", 0.0705, 0.9737, 0.1105], ["Mo", 0.5686, 0.6407, 0.0495], ["S", 0.2351, 0.307, 0.9862], ["S", 0.2364, 0.3066, 0.1102], ["Mo", 0.7359, 0.9743, 0.049], ["S", 0.4035, 0.6404, 0.9867], ["S", 0.4017, 0.6404, 0.1111], ["Mo", 0.5691, 0.1405, 0.0476], ["S", 0.2364, 0.8066, 0.9861], ["S", 0.2343, 0.8062, 0.1094], ["Mo", 0.7355, 0.4733, 0.0476], ["S", 0.4028, 0.1406, 0.9854], ["S", 0.4022, 0.1401, 0.1096], ["Mo", 0.903, 0.8086, 0.0483], ["S", 0.5681, 0.4757, 0.9869], ["S", 0.5686, 0.4714, 0.1097], ["Mo", 0.9037, 0.307, 0.0484], ["S", 0.5692, 0.9728, 0.9865], ["S", 0.5683, 0.9745, 0.1104], ["Y", 0.8817, 0.0903, 0.702], ["Pr", 0.4067, 0.7966, 0.34], ["Y", 0.0022, 0.8702, 0.7711], ["Pr", 0.0435, 0.2066, 0.8233], ["Y", 0.7792, 0.8106, 0.247], ["O", 0.9639, 0.2058, 0.3823], ["O", 0.9689, 0.6061, 0.2211], ["Y", 0.2914, 0.2467, 0.5003], ["O", 0.3534, 0.8597, 0.6402], ["Y", 0.4493, 0.1304, 0.2769], ["O", 0.2079, 0.3305, 0.3044], ["O", 0.3308, 0.2371, 0.5863], ["O", 0.6186, 0.2856, 0.2201], ["Y", 0.1149, 0.105, 0.6243], ["O", 0.6708, 0.5235, 0.6279], ["O", 0.9327, 0.6632, 0.8108], ["Y", 0.7721, 0.4607, 0.5655], ["Y", 0.6023, 0.3546, 0.691], ["Y", 0.7692, 0.1456, 0.3356], ["O", 0.8764, 0.3633, 0.308], ["O", 0.373, 0.905, 0.4149], ["O", 0.3016, 0.5407, 0.6167], ["O", 0.6313, 0.5702, 0.3992], ["O", 0.8668, 0.9772, 0.7748], ["O", 0.9008, 0.3609, 0.5539], ["O", 0.5277, 0.9971, 0.549], ["Y", 0.2409, 0.0023, 0.4054], ["O", 0.3871, 0.2172, 0.4282], ["Y", 0.8066, 0.6384, 0.8746], ["O", 0.1367, 0.1419, 0.7074], ["O", 0.7518, 0.08, 0.8574], ["Pr", 0.9912, 0.5073, 0.7677], ["Y", 0.4208, 0.0798, 0.6067], ["Pr", 0.6395, 0.6748, 0.488], ["Y", 0.0841, 0.493, 0.6023], ["O", 0.0044, 0.9399, 0.2407], ["O", 0.9369, 0.7946, 0.6903], ["Pr", 0.2664, 0.5461, 0.4662], ["O", 0.2003, 0.8832, 0.7428], ["O", 0.5244, 0.7557, 0.7698], ["Y", 0.6914, 0.8629, 0.8263], ["O", 0.551, 0.027, 0.3044], ["O", 0.6296, 0.5634, 0.234], ["O", 0.641, 0.2618, 0.6106], ["O", 0.2558, 0.4052, 0.7948], ["O", 0.1362, 0.0107, 0.4826], ["O", 0.9806, 0.2822, 0.7514], ["O", 0.7364, 0.4225, 0.4805], ["O", 0.6705, 0.4017, 0.8888], ["Pr", 0.4635, 0.9115, 0.7246], ["O", 0.8914, 0.8702, 0.8742], ["O", 0.5125, 0.3331, 0.783], ["O", 0.4766, 0.054, 0.7939], ["O", 0.0697, 0.5093, 0.4194], ["O", 0.8046, 0.096, 0.4991], ["O", 0.4299, 0.137, 0.6884], ["O", 0.4442, 0.4488, 0.696], ["O", 0.5676, 0.3413, 0.3217], ["O", 0.8289, 0.9846, 0.3034], ["O", 0.2033, 0.6565, 0.5369], ["O", 0.1413, 0.0622, 0.8205], ["O", 0.4769, 0.7535, 0.4901], ["O", 0.9473, 0.3774, 0.8523], ["O", 0.124, 0.2869, 0.4825], ["Y", 0.4582, 0.4823, 0.6047], ["O", 0.6803, 0.183, 0.4102], ["O", 0.3028, 0.9426, 0.2243], ["Y", 0.7717, 0.4729, 0.2731], ["Y", 0.3223, 0.1207, 0.765], ["Y", 0.5821, 0.9743, 0.4652], ["O", 0.7702, 0.3755, 0.7428], ["Y", 0.0954, 0.8105, 0.2704], ["Pr", 0.2042, 0.3973, 0.7016], ["Y", 0.6058, 0.347, 0.4105], ["O", 0.5908, 0.7308, 0.3092], ["O", 0.8429, 0.7156, 0.5355], ["Y", 0.8025, 0.7576, 0.6191], ["Pr", 0.6663, 0.2498, 0.8184], ["O", 0.3329, 0.5691, 0.3761], ["Y", 0.7744, 0.7887, 0.3651], ["O", 0.1169, 0.5703, 0.6901], ["O", 0.1859, 0.6809, 0.3069], ["O", 0.9804, 0.6271, 0.6017], ["O", 0.0273, 0.2697, 0.636], ["O", 0.2397, 0.0277, 0.3181], ["Y", 0.1247, 0.7789, 0.6657], ["Y", 0.9609, 0.0677, 0.4487], ["Pr", 0.7698, 0.1314, 0.5885], ["Y", 0.1033, 0.4528, 0.3405], ["Pr", 0.8884, 0.3256, 0.4618], ["Pr", 0.0806, 0.7881, 0.5287], ["Pr", 0.4557, 0.4888, 0.3236], ["O", 0.856, 0.6999, 0.3001], ["Y", 0.0645, 0.0978, 0.3106], ["O", 0.5951, 0.7139, 0.5855], ["O", 0.6739, 0.0396, 0.6803], ["O", 0.0091, 0.9561, 0.3826], ["O", 0.1636, 0.9373, 0.6], ["Y", 0.4217, 0.764, 0.5764], ["Y", 0.4776, 0.5197, 0.7814], ["O", 0.4336, 0.4714, 0.5116], ["O", 0.8835, 0.9884, 0.6213], ["O", 0.7287, 0.885, 0.4305], ["O", 0.6343, 0.6441, 0.8446], ["H", 0.3385, 0.8973, 0.2013], ["H", 0.5864, 0.5047, 0.2034], ["H", 0.6582, 0.2506, 0.1946], ["H", 0.0253, 0.5627, 0.2157], ["H", 0.7794, 0.1213, 0.8922], ["H", 0.9902, 0.9405, 0.8682], ["H", 0.5784, 0.3909, 0.8849], ["H", 0.9706, 0.4292, 0.885]]}, "definitions": "The barrier for holes is the channel's valence edge less the insulator's, and that for electrons is the insulator's conduction edge less the channel's. By our own rule, the glass's valence edge passes over one filled level for every 20 anions, which in oxides usually puts it 0.2 to 0.7 eV under the highest, and with nitrogen can put it further. Its conduction edge passes over up to as many empty levels that are spread over fewer than ten atoms.", "notes_on_the_results": {"caveats": ["Half or more of this design's stacks partly crystallised, so its mean barriers aren't those of a wholly amorphous insulator."]}, "run_times": ["r²SCAN and HSE06 on the channel in our DFT code, 2 runs (3 to 12 atoms): 8 to 30 s each on 16 vCPUs (AMD EPYC, Intel Xeon).", "melt, quench and vibrations of the glass with PET-MAD, 6 runs (100 atoms): 1,886 to 2,289 s each on 4 vCPUs (AMD EPYC).", "r²SCAN relaxation of the glass in our DFT code, 6 runs (100 atoms): 121 to 597 s each on 16 vCPUs (AMD EPYC, Intel Xeon).", "levels of the glass in our DFT code, once with HSE06 and twice with dielectric-dependent PBE0, 6 runs (100 atoms): 239 to 420 s each on 16 vCPUs (AMD EPYC, Intel Xeon).", "melt and quench of the film with PET-MAD, 16 runs (112 atoms): 1,310 to 2,266 s each on 4 vCPUs (AMD EPYC).", "relaxation of the sheet on the film with PET-MAD and D3, 16 runs (148 atoms): 244 to 1,147 s each on 4 vCPUs (AMD EPYC, Intel Xeon).", "r²SCAN+rVV10 relaxation of the stack in our DFT code, 16 runs (148 atoms): 97 to 391 s each on 16 vCPUs (AMD EPYC, Intel Xeon)."]}